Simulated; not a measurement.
{"formula": "Mn2TiTe4", "space_group": "C2/m", "property": "relaxed structure and formation energy", "method": {"name": "r²SCAN", "program": "dft", "known_error": "On magnetic metals in our tests, it missed measured formation enthalpies by 0.08 eV per atom and volumes by 2% on average. Its competing phases and elements may have used any of our builds. Put on one zero, their energies agreed within 0.13 meV per atom in nine of ten, but about one magnetic run in fifty ended in another state."}, "notes": ["A learned potential took the relaxation's first steps, and DFT finished it. No distortion of lower symmetry was looked for, except any that an order of spins or orbitals brings, so the crystal may be unstable against one.", "The values with spin–orbit coupling rest on a further run, with no atom moved and the spins started along c. All the others leave it out.", "The hull is built from a list of measured and predicted phases of these elements, in the same method. Most of those were relaxed by a learned potential and then loosely by DFT, which in a few left the potential's cell as it was.", "In our tests the cohesive energies of 22 transition metals missed by 0.4 eV per atom on average, and a compound carries its elements' errors in proportion.", "The states at the Fermi level are averaged over about 0.1 eV.", "A label such as Te1 counts that element's sites, in the structure's order.", "Our list of phases has no other structure of this formula, so none was compared.", "r²SCAN can give a metal moments that are too large, or that the real one lacks, and can choose the wrong order."], "structure": {"cell": {"a": 14.407, "b": 4.012, "c": 7.149, "beta": 118.03}, "sites": [["Mn", "4i", 0.2626, 0, 0.2896], ["Ti", "2a", 0, 0, 0], ["Te", "4i", 0.1123, 0, 0.4414], ["Te", "4i", 0.3671, 0, 0.0268]], "relaxed_in": "r²SCAN", "before_relaxation": {"source": "a calculated one from the Alexandria database", "space_group": "C2/m", "cell": {"a": 14.107, "b": 3.968, "c": 7.068, "beta": 119.59}, "sites": [["Mn", "4i", 0.25, 0, 0.279], ["Ti", "2a", 0, 0, 0], ["Te", "4i", 0.1145, 0, 0.4529], ["Te", "4i", 0.3691, 0, 0.0372]]}}, "values": {"formation_energy_eV_per_atom": -0.633, "energy_above_hull_meV_per_atom": 68, "cohesive_energy_eV_per_atom": 3.52, "band_gap_eV": 0.0, "states_at_fermi_level_per_eV_per_atom": 0.35, "unenhanced_sommerfeld_coefficient_mJ_per_K2_per_mol_of_atoms": 0.82, "density_g_per_cm3": 6.08, "volume_Å3_per_atom": 26.05, "magnetic_order": "ferromagnetic", "kind_of_order_is_decided_in_this_method": true, "net_moment_μB_per_formula_unit": 10.0, "formation_energy_with_spin_orbit_eV_per_atom": -0.626, "band_gap_with_spin_orbit_eV": 0.0, "states_at_fermi_level_with_spin_orbit_per_eV_per_atom": 0.35, "dimensions_of_bonding": 3, "is_polar": false, "nearest_neighbours_Å": {"Mn–Te": 2.78, "Ti–Te": 2.79}, "neighbours": {"Mn": "6 Te at 2.78 to 2.94 Å [MnTe₆ octahedron, angles 81 to 96°]", "Ti": "6 Te (2 at 2.79 and 4 at 2.84 Å) [TiTe₆ octahedron]", "Te1": "3 Mn (2 at 2.78 and 1 at 2.84 Å) and 1 Ti at 2.79 Å", "Te2": "2 Ti at 2.84 Å and 3 Mn (1 at 2.91 and 2 at 2.94 Å)"}, "shortest_distances_of_other_pairs_Å": {"Mn–Ti": 3.35, "Mn–Mn": 3.77}, "lowest_mixture_of_other_formulas": [{"formula": "MnTe", "space_group": "P4/nmm", "share_of_atoms": 0.571, "formation_energy_eV_per_atom": -0.607, "structure_is_from": "our own calculations"}, {"formula": "TiTe2", "space_group": "P-3m1", "share_of_atoms": 0.429, "formation_energy_eV_per_atom": -0.826, "structure_is_from": "the Materials Project"}], "energy_above_that_mixture_meV_per_atom": 68}, "notes_on_the_results": {"notes": ["Through its 6 Te, Mn shares a face with 1 Ti, edges with 6 Mn, and corners with 6 Ti. Through its 6 Te, Ti shares faces with 2 Mn, edges with 2 Ti, and corners with 12 Mn.", "The formation energy is relative to antiferromagnetic δ-Mn (lower in r²SCAN than its usual form), ω-Ti (lower in r²SCAN than its usual form) and trigonal Te.", "The MnTe in the mixture lies 49 meV per atom below its usual form, which is in space group P6_3/mmc (COD 1537607).", "The relaxed crystal is itself among the listed phases, one from Alexandria."]}, "run_times": {"relaxation_and_ground_state": ["The learned potential PET-OMat, first guess at the structure, which DFT may not use (7 atoms): 14 s on 4 vCPUs (AMD EPYC).", "r²SCAN single point, 11 runs (spin-polarised): from 14 s (7 atoms, 60 k-points) to 75 s (14 atoms, 144 k-points, light settings) on 4 vCPUs, summing to 5.9 min.", "r²SCAN single point, 9 runs (spin-polarised): from 8 s to 27 s (both of those: 14 atoms, 120 k-points, light settings) on 16 vCPUs, summing to 2.4 min.", "r²SCAN single point, 3 runs (14 atoms, spin-polarised): from 4 s (120 k-points, light settings) to 4 s (144 k-points, light settings) on one H100 GPU, summing to 12 s.", "r²SCAN relaxation (7 atoms, 240 k-points, spin-polarised, 8 steps): 2.1 min on 4 vCPUs (Intel Xeon Platinum 8259CL).", "r²SCAN relaxation, 2 runs (14 atoms, spin-polarised): 31 s (135 k-points, 7 steps) and 42 s (108 k-points, 6 steps) on 16 vCPUs.", "r²SCAN relaxation (28 atoms, 60 k-points, spin-polarised, 6 steps): 6 s on one H100 GPU.", "r²SCAN single point, 3 runs (spin-polarised, light settings): from 19 s (14 atoms, 144 k-points) to 1.7 min (14 atoms, 120 k-points) on 16 vCPUs, summing to 3.2 min.", "r²SCAN single point (28 atoms, 72 k-points, spin-polarised, light settings): 18 s on one H100 GPU.", "r²SCAN single point with band energies (7 atoms, 576 k-points, bands at 314 k-points, spin-polarised): 52 s on 16 vCPUs (Intel Xeon).", "r²SCAN single point with band energies (7 atoms, 576 k-points, bands at 10 k-points, spin-polarised): 29 s on 4 vCPUs (AMD EPYC 9R45).", "r²SCAN single point with density of states (7 atoms, 108 k-points, 864-point k-mesh for the density of states, spin-polarised): 30 s on 4 vCPUs (Intel Xeon 6975P-C).", "r²SCAN+SOC single point with density of states (7 atoms, 108 k-points, 864-point k-mesh for the density of states): 2.9 min on 16 vCPUs (Intel Xeon).", "Together these used 3.4 vCPU-hours and 36 s of an H100."]}}